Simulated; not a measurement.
{"formula": "TlIn2GaCl6", "space_group": "R3", "property": "band gap", "method": {"name": "HSE06, without phonons or spin–orbit coupling, but for the values that name the coupling", "program": "dft", "known_error": "In our tests on 31 oxides and halides of Zn, Cd, Ga, In, Ge, Sn or Sb, HSE06's gap was nearly always narrower than the measured one, by 0.55 eV on average."}, "notes": ["The change that spin–orbit coupling makes to the gap is from HSE06 made self-consistent with it.", "In our tests on five halides of Tl or Pb, HSE06's gap with the coupling was 0.4 to 1.0 eV narrower than the measured one.", "Coordinates of k are in the reciprocal axes of the conventional cell."], "caution": "The crystal's structure or ground state is in some doubt; see the notes after the results.", "structure": {"cell": {"a": 7.643, "c": 17.302}, "sites": [["Tl", "3a", 0, 0, 0], ["In", "3a", 0, 0, 0.2366], ["In", "3a", 0, 0, 0.754], ["Ga", "3a", 0, 0, 0.5329], ["Cl", "9b", 0.0313, 0.6051, 0.9826], ["Cl", "9b", 0.0714, 0.399, 0.814]], "relaxed_in": "r²SCAN+rVV10", "starting_structure": "a calculated one from the Alexandria database"}, "values": {"band_gap_eV": 3.01, "gap_type": "indirect", "valence_top_at": "zone-boundary point k = (0, 0.5, 1)", "conduction_bottom_at": "zone-boundary point k = (0.5, 0, 0.5)", "least_direct_gap_eV": 3.26, "least_direct_gap_at": "zone-boundary point k = (0.5, 0, 0.5)", "band_gap_with_spin_orbit_eV": 3.0, "least_direct_gap_with_spin_orbit_eV": 3.25}, "ground_state": {"method": "r²SCAN+rVV10", "program": "dft", "energy_above_hull_meV_per_atom": 104, "band_gap_eV": 2.47, "band_gap_with_spin_orbit_eV": 2.46, "magnetic_order": "none"}, "notes_on_the_results": {"notes": ["The remaining notes are on the crystal's structure and ground state.", "The crystal's relaxation moved far from the starting structure."]}, "run_times": {"this_property": ["HSE06 single point with band energies, 2 runs (10 atoms): 5 s (16 k-points, bands at 1 k-point) and 33 s (50 k-points, bands at 3 k-points) on 16 vCPUs.", "HSE06+SOC single point with band energies (10 atoms, 16 k-points, bands at 1 k-point): 37 s on 16 vCPUs (AMD EPYC).", "Together these used 20 vCPU-minutes."]}}